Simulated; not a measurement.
{"material": "amorphous Sb₁₆As₁₄Se₇₀", "family": "infrared chalcogenide glasses", "design": {"base": "Se", "second": "Sb", "second_percent": 16, "third": "As", "third_percent": 14, "fourth": null, "fourth_percent": 0}, "nominal_atomic_percent": {"As": 14.0, "Sb": 16.0, "Se": 70.0}, "method": "A learned potential (a NEP) made 4 melts of about 100 atoms at 1400 K. The DFT code then cooled them on r²SCAN+rVV10's own forces, from 1200 to 300 K at 14 K/ps under 0.3 GPa, at Γ, with large-core PAW datasets, a cutoff of 300 eV, a smearing of 0.15 eV, steps of 10 fs and a loose convergence of the electrons. It then relaxed the atoms and the volume at 0 K, with its usual datasets. The load was chosen to bring six trial glasses near their measured densities when a learned potential cooled them. So fast a quench leaves more disorder than a real glass has, and the composition may really crystallise or unmix. The DFT code calculated the cells in r²SCAN+rVV10 at Γ, without spin. A cell counts as relaxed if no force is over 0.15 eV/Å. A learned potential proposes how the ions follow a strain or a field, and directions in which it slides are pinned. That can leave one cell's modulus a fifth too high. The moduli are Voigt's averages, an upper bound. Neighbours are counted within 0.4 Å of the sum of their covalent radii but not across four-membered rings, and their means are over the atoms. The mean bond length averages each kind of bond's median. The formation energy is from the elements' crystals, in the same build and at the same cutoff but on their own k-meshes, with no correction. The electrons' responses are plain r²SCAN's. ε∞ and the Born charges are by perturbation theory, on a shifted 2×2×2 mesh. The spectrum is the DFT code's, of independent electrons on a 2×2×2 mesh, with the empty bands raised by HSE06's shift. Tauc's line is fitted where α is 100,000 to 400,000 per cm. The index is at 1550 nm, from that spectrum alone. The index leaves out the defects' absorption, below the Tauc gap or under 0.25 eV in r²SCAN. From that cut up to the foot of the range of Tauc's fit, or to 0.2 eV above the cut if that is higher, ε₂ is capped by a curve of Tauc's form, (1 − cut/E)², which is scaled to meet the spectrum there, so that ε₂ falls to zero with no step. That shape is a choice. The index's standard error holds the cut and the cap still. A nearly gapless cell's index can be a fifth from the others'. In plain r²SCAN the mean gap of the cells is 1.23 eV at Γ, but 1.11 eV on the spectrum's mesh, so a gap at Γ can overstate a cell's band gap.", "check_against_measurements": "None of these values has been checked against measurements.", "density_g_per_cm3": {"mean": 4.607, "standard_error": 0.022, "cells": 4}, "youngs_modulus_gpa": null, "refractive_index": {"mean": 2.843, "standard_error": 0.018, "cells": 4}, "static_dielectric_constant": {"mean": 12.738, "standard_error": 0.513, "cells": 4}, "tauc_gap_ev": {"mean": 1.591, "standard_error": 0.027, "cells": 4}, "mean_coordination": {"mean": 2.32, "standard_error": 0.008, "cells": 4}, "mean_bond_length_angstrom": {"mean": 2.49, "standard_error": 0.001, "cells": 4}, "formation_energy_ev_per_atom": {"mean": -0.058, "standard_error": 0.005, "cells": 4}, "reuss_lower_bound_on_youngs_modulus_gpa": null, "neighbours": {"As": {"As": {"number": 0.214, "median_distance_angstrom": 2.49}, "Se": {"number": 2.768, "median_distance_angstrom": 2.418}}, "Sb": {"Sb": {"number": 0.031, "median_distance_angstrom": 2.87}, "Se": {"number": 3.016, "median_distance_angstrom": 2.616}}, "Se": {"As": {"number": 0.554, "median_distance_angstrom": 2.418}, "Sb": {"number": 0.689, "median_distance_angstrom": 2.616}, "Se": {"number": 0.771, "median_distance_angstrom": 2.363}}}, "spectrum": {"note": "Near and below the gap it includes the defect states that so fast a quench leaves. There one cell's transition can dominate, and so coarse a mesh can exaggerate it.", "photon_energy_ev": [0.6, 1.1, 1.6, 2.1, 2.6, 3.1, 3.6, 4.1, 4.6], "epsilon_2": [0.0, 0.0, 0.106, 2.175, 5.858, 8.72, 10.214, 10.454, 9.842]}, "each_cells_hse06_gap_between_levels_at_gamma_ev": [1.49, 1.781, 1.683, 1.803], "hse06_shift_of_the_spectrum_ev": 0.491, "each_cells_refractive_index": [2.8, 2.833, 2.883, 2.855], "notes_on_the_results": {"why_null": "Values of youngs_modulus_gpa and reuss_lower_bound_on_youngs_modulus_gpa that aren't known to be sound are left out.", "remarks": ["HSE06's highest filled and lowest empty levels at Γ may be a defect's.", "HSE06's shift is how much further apart it puts the six levels on each side of the gap, on average, than r²SCAN does.", "Tauc's line is fitted to the cells' mean r²SCAN spectrum of independent electrons, raised by HSE06's shift, where α is 100,000 to 400,000 cm⁻¹.", "The cells that have a spectrum have a mean density of 4.607 g/cm³.", "The index depends on the place and the shape of its cut. With a linear ramp from 0.2 eV below the cut to 0.2 eV above it, in place of the cap, it would be 2.844."]}, "run_times": ["melt and quench on a learned NEP in LAMMPS, and an anneal on PET-MAD-S 1.6, of which only 4 hot melts are used here, 6 runs (100 atoms): 1,200 to 1,239 s each on 4 vCPUs (AMD EPYC).", "r²SCAN+rVV10 dynamics in the DFT code, for one of a quench's four stages, 16 runs (100 atoms): 195 to 282 s each on one H100.", "r²SCAN+rVV10 relaxation, 4 runs (100 atoms): 128 to 791 s each on 8 vCPUs (AMD EPYC, Intel Xeon).", "r²SCAN optical spectrum and HSE06 levels in the DFT code, 4 runs (100 atoms): 142 to 424 s each on 16 vCPUs (AMD EPYC, Intel Xeon).", "r²SCAN+rVV10 elastic constants in the DFT code, with the ions' moves proposed by the learned potential PET-MAD-S 1.6, 4 runs (100 atoms): 172 to 596 s each on 16 vCPUs (AMD EPYC, Intel Xeon).", "r²SCAN response to a field in the DFT code, 4 runs (100 atoms): 21 to 24 s each on one H100.", "r²SCAN+rVV10 force constants in the DFT code, along moves proposed by the learned potential PET-MAD-S 1.6, 4 runs (100 atoms): 136 to 163 s each on 16 vCPUs (AMD EPYC)."]}